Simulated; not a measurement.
{"series": "surface segregation, as the face changes (dopant: C; crystal: Si; cover: Cl)", "what_changes": "the face", "about": "These values are gathered from the members' own records, and the series may have further members that aren't given here. A pair of members is compared in the methods that have both. The methods disagree on it if two put it in opposite orders, each by more than any stated margin, and it's otherwise too close to tell if one is within that margin. Signs are counted likewise. A percentage is null where the mean size is within the margin. Agreement between methods doesn't show that they're right.", "quantities": [{"quantity": "the segregation energy from a deep layer to the lowest site in the outermost layer of the atoms that it replaces, with any cover left in place, in eV", "methods_and_checks": ["Plane-wave PAW DFT on slabs in the DFT code, with no zero-point terms. The structures were relaxed with r²SCAN+rVV10, and any other method is a single point on those. This sort of step missed our check against measurements. Against 6 measured segregation enthalpies on Si(001) and Ge(001), r²SCAN+rVV10 was off by 0.29 eV on average (53% of their mean size), and too low in 4. On the same structures the error was 0.30 eV (53%) in HSE06-D3(BJ), 0.26 eV (47%) in rev-vdW-DF2, 0.28 eV (51%) in RPBE. Of 9 differences over 0.3 eV between those cases, r²SCAN+rVV10 had the right sign in 8, and was off by 0.39 eV (72%) on average. The references are all one laboratory's, from growth that may not have reached equilibrium, and no compound was checked. RPBE has no dispersion term, so can put a state that dispersion binds, as it does a large adsorbed molecule, far too high. The methods' agreement is therefore also counted without it. "], "members": [{"member": "(001)-2×1", "r²SCAN+rVV10": 0.81, "HSE06-D3(BJ)": 0.77, "rev-vdW-DF2": 0.76, "RPBE": 0.75, "ωB97M-V": 0.87}, {"member": "(110)", "r²SCAN+rVV10": -0.14, "HSE06-D3(BJ)": -0.21, "rev-vdW-DF2": -0.13, "RPBE": -0.21, "ωB97M-V": -0.11}], "agreement": {"margin": 0.03, "all methods but RPBE": {"on_each_member's_sign": {"agree": 2, "disagree": 0}, "on_each_pair's_order": {"agree": 1, "disagree": 0}}, "all methods": {"on_each_member's_sign": {"agree": 2, "disagree": 0}, "on_each_pair's_order": {"agree": 1, "disagree": 0}}, "HSE06-D3(BJ) against r²SCAN+rVV10": {"on_each_member's_sign": {"agree": 2, "disagree": 0}, "on_each_pair's_order": {"agree": 1, "disagree": 0}, "mean_difference": -0.055, "mean_absolute_difference_as_percent_of_the_mean_size": 11.6, "mean_absolute_difference_in_changes_between_members_as_percent_of_their_mean_size": 3.2}, "rev-vdW-DF2 against r²SCAN+rVV10": {"on_each_member's_sign": {"agree": 2, "disagree": 0}, "on_each_pair's_order": {"agree": 1, "disagree": 0}, "mean_difference": -0.02, "mean_absolute_difference_as_percent_of_the_mean_size": 6.3, "mean_absolute_difference_in_changes_between_members_as_percent_of_their_mean_size": 6.3}, "ωB97M-V against r²SCAN+rVV10": {"on_each_member's_sign": {"agree": 2, "disagree": 0}, "on_each_pair's_order": {"agree": 1, "disagree": 0}, "mean_difference": 0.045, "mean_absolute_difference_as_percent_of_the_mean_size": 9.5, "mean_absolute_difference_in_changes_between_members_as_percent_of_their_mean_size": 3.2}, "RPBE against r²SCAN+rVV10": {"on_each_member's_sign": {"agree": 2, "disagree": 0}, "on_each_pair's_order": {"agree": 1, "disagree": 0}, "mean_difference": -0.065, "mean_absolute_difference_as_percent_of_the_mean_size": 13.7, "mean_absolute_difference_in_changes_between_members_as_percent_of_their_mean_size": 1.1}}}, {"quantity": "the segregation energy from a deep layer to the lowest site in the second outermost layer of the atoms that it replaces, with any cover left in place, in eV", "methods_and_checks": ["Plane-wave PAW DFT on slabs in the DFT code, with no zero-point terms. The structures were relaxed with r²SCAN+rVV10, and any other method is a single point on those. This sort of step missed our check against measurements. Against 6 measured segregation enthalpies on Si(001) and Ge(001), r²SCAN+rVV10 was off by 0.29 eV on average (53% of their mean size), and too low in 4. On the same structures the error was 0.30 eV (53%) in HSE06-D3(BJ), 0.26 eV (47%) in rev-vdW-DF2, 0.28 eV (51%) in RPBE. Of 9 differences over 0.3 eV between those cases, r²SCAN+rVV10 had the right sign in 8, and was off by 0.39 eV (72%) on average. The references are all one laboratory's, from growth that may not have reached equilibrium, and no compound was checked. RPBE has no dispersion term, so can put a state that dispersion binds, as it does a large adsorbed molecule, far too high. The methods' agreement is therefore also counted without it. "], "members": [{"member": "(001)-2×1", "r²SCAN+rVV10": -0.52, "HSE06-D3(BJ)": -0.53, "rev-vdW-DF2": -0.48, "RPBE": -0.46, "ωB97M-V": -0.54}, {"member": "(110)", "r²SCAN+rVV10": -0.74, "HSE06-D3(BJ)": -0.78, "rev-vdW-DF2": -0.69, "RPBE": -0.67, "ωB97M-V": -0.8}], "agreement": {"margin": 0.03, "all methods but RPBE": {"on_each_member's_sign": {"agree": 2, "disagree": 0}, "on_each_pair's_order": {"agree": 1, "disagree": 0}}, "all methods": {"on_each_member's_sign": {"agree": 2, "disagree": 0}, "on_each_pair's_order": {"agree": 1, "disagree": 0}}, "HSE06-D3(BJ) against r²SCAN+rVV10": {"on_each_member's_sign": {"agree": 2, "disagree": 0}, "on_each_pair's_order": {"agree": 1, "disagree": 0}, "mean_difference": -0.025, "mean_absolute_difference_as_percent_of_the_mean_size": 4.0, "mean_absolute_difference_in_changes_between_members_as_percent_of_their_mean_size": 13.6}, "rev-vdW-DF2 against r²SCAN+rVV10": {"on_each_member's_sign": {"agree": 2, "disagree": 0}, "on_each_pair's_order": {"agree": 1, "disagree": 0}, "mean_difference": 0.045, "mean_absolute_difference_as_percent_of_the_mean_size": 7.1, "mean_absolute_difference_in_changes_between_members_as_percent_of_their_mean_size": 4.5}, "ωB97M-V against r²SCAN+rVV10": {"on_each_member's_sign": {"agree": 2, "disagree": 0}, "on_each_pair's_order": {"agree": 1, "disagree": 0}, "mean_difference": -0.04, "mean_absolute_difference_as_percent_of_the_mean_size": 6.3, "mean_absolute_difference_in_changes_between_members_as_percent_of_their_mean_size": 18.2}, "RPBE against r²SCAN+rVV10": {"on_each_member's_sign": {"agree": 2, "disagree": 0}, "on_each_pair's_order": {"agree": 1, "disagree": 0}, "mean_difference": 0.065, "mean_absolute_difference_as_percent_of_the_mean_size": 10.3, "mean_absolute_difference_in_changes_between_members_as_percent_of_their_mean_size": 4.5}}}]}